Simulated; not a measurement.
{"series": "The I2 stacking fault on (0 0 0 1) in wurtzite ZnO, by biaxial strain", "what_changes": "the biaxial strain", "about": "These values are gathered from the members' own records, and the series may have further members that aren't given here. A pair of members is compared in the methods that have both. The methods disagree on it if two put it in opposite orders, each by more than any stated margin, and it's otherwise too close to tell if one is within that margin. Signs are counted likewise. A percentage is null where the mean size is within the margin. Agreement between methods doesn't show that they're right.", "quantities": [{"quantity": "the fault's energy, in mJ/m²", "methods_and_checks": [{"for": ["−2% of biaxial strain", "+2% of biaxial strain"], "about": "r²SCAN relaxed a member in the DFT code, with plane waves and PAW, and any other functional is a single point on that structure, scaled to its own volume but for HSE06 and TASK. The strain lies in the fault's plane, and the crystal is free along the normal. Against measured intrinsic, I2 and single Shockley faults in 20 semiconductors, the median error was 10% (6 mJ/m²) in r²SCAN, 11% in HSE06, 18% in PBEsol and 29% in LDA. r²SCAN missed by a factor of 1.7 to 4.6 in ZnO, where it was low, and in GaN, InN, BeO, ZnS and ZnSe, where it was high. Other stackings' energies weren't checked. The effect of strain or of carriers hasn't been checked against measurements."}, {"for": ["none"], "about": "r²SCAN relaxed a member in the DFT code, with plane waves and PAW, and any other functional is a single point on that structure, scaled to its own volume but for HSE06 and TASK. Against measured intrinsic, I2 and single Shockley faults in 20 semiconductors, the median error was 10% (6 mJ/m²) in r²SCAN, 11% in HSE06, 18% in PBEsol and 29% in LDA. r²SCAN missed by a factor of 1.7 to 4.6 in ZnO, where it was low, and in GaN, InN, BeO, ZnS and ZnSe, where it was high. Other stackings' energies weren't checked."}], "members": [{"member": "−2% of biaxial strain", "r2SCAN": 48.3, "HSE06": 58.3, "PBEsol": 37.3, "LDA": 36.6}, {"member": "none", "r2SCAN": 68.4, "HSE06": 81.9, "PBEsol": 53.6, "LDA": 51.5}, {"member": "+2% of biaxial strain", "r2SCAN": 102.0, "HSE06": 117.0, "PBEsol": 82.4, "LDA": 80.3}], "agreement": {"margin": 2.0, "all methods": {"on_each_member's_sign": {"agree": 3, "disagree": 0}, "on_each_pair's_order": {"agree": 3, "disagree": 0}}, "HSE06 against r2SCAN": {"on_each_member's_sign": {"agree": 3, "disagree": 0}, "on_each_pair's_order": {"agree": 3, "disagree": 0}, "mean_difference": 12.8, "mean_absolute_difference_as_percent_of_the_mean_size": 17.6, "mean_absolute_difference_in_changes_between_members_as_percent_of_their_mean_size": 9.3}, "PBEsol against r2SCAN": {"on_each_member's_sign": {"agree": 3, "disagree": 0}, "on_each_pair's_order": {"agree": 3, "disagree": 0}, "mean_difference": -15.1, "mean_absolute_difference_as_percent_of_the_mean_size": 20.8, "mean_absolute_difference_in_changes_between_members_as_percent_of_their_mean_size": 16.0}, "LDA against r2SCAN": {"on_each_member's_sign": {"agree": 3, "disagree": 0}, "on_each_pair's_order": {"agree": 3, "disagree": 0}, "mean_difference": -16.8, "mean_absolute_difference_as_percent_of_the_mean_size": 23.0, "mean_absolute_difference_in_changes_between_members_as_percent_of_their_mean_size": 18.6}}}, {"quantity": "the narrowing of the gap in the repeated cell, in eV", "methods_and_checks": [{"for": ["−2% of biaxial strain", "+2% of biaxial strain"], "about": "Repeating the fault confines an edge that it doesn't bind, which lessens a narrowing or makes it negative. A lone fault has no such part. r²SCAN relaxed a member in the DFT code, with plane waves and PAW, and any other functional is a single point on that structure, scaled to its own volume but for HSE06 and TASK. Against 12 measured falls of an exciton's energy at stacking faults, HSE06's narrowing had a median error of 23% (0.03 eV). It was within 15% for six of seven faults in 4H-SiC and 78% too large for the (4,1) fault, and 31 to 52% too small in GaN, ZnO and GaAs. Other boundaries' levels weren't checked. Cells half as long again moved five narrowings by 0.02 eV (14%) on average, and more than doubled 3C-SiC's, which is polar. The effect of strain or of carriers hasn't been checked against measurements."}, {"for": ["none"], "about": "Repeating the fault confines an edge that it doesn't bind, which lessens a narrowing or makes it negative. A lone fault has no such part. r²SCAN relaxed a member in the DFT code, with plane waves and PAW, and any other functional is a single point on that structure, scaled to its own volume but for HSE06 and TASK. Against 12 measured falls of an exciton's energy at stacking faults, HSE06's narrowing had a median error of 23% (0.03 eV). It was within 15% for six of seven faults in 4H-SiC and 78% too large for the (4,1) fault, and 31 to 52% too small in GaN, ZnO and GaAs. Other boundaries' levels weren't checked. Cells half as long again moved five narrowings by 0.02 eV (14%) on average, and more than doubled 3C-SiC's, which is polar."}], "members": [{"member": "−2% of biaxial strain", "HSE06": 0.033, "r2SCAN": 0.028, "TASK": 0.041}, {"member": "none", "HSE06": 0.064, "r2SCAN": 0.053, "TASK": 0.076}, {"member": "+2% of biaxial strain", "HSE06": 0.126, "r2SCAN": 0.105, "TASK": 0.148}], "agreement": {"margin": 0.01, "all methods": {"on_each_member's_sign": {"agree": 3, "disagree": 0}, "on_each_pair's_order": {"agree": 3, "disagree": 0}}, "r2SCAN against HSE06": {"on_each_member's_sign": {"agree": 3, "disagree": 0}, "on_each_pair's_order": {"agree": 3, "disagree": 0}, "mean_difference": -0.0123, "mean_absolute_difference_as_percent_of_the_mean_size": 16.6, "mean_absolute_difference_in_changes_between_members_as_percent_of_their_mean_size": 17.2}, "TASK against HSE06": {"on_each_member's_sign": {"agree": 3, "disagree": 0}, "on_each_pair's_order": {"agree": 3, "disagree": 0}, "mean_difference": 0.014, "mean_absolute_difference_as_percent_of_the_mean_size": 18.8, "mean_absolute_difference_in_changes_between_members_as_percent_of_their_mean_size": 15.1}}}]}